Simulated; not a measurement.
{"formula": "Na5Al3F14", "space_group": "P4/mnc", "property": "relaxed structure and ground state", "method": {"name": "BEEF-vdW", "program": "VASP 6.6.1", "in_general": "The crystal is relaxed with density functional theory in VASP, a plane-wave PAW code, using BEEF-vdW, a nonlocal van der Waals functional that was trained on molecules, solids and surfaces, with spin. DFT starts from a learned potential's guess (PET-MAD or PET-OMat) where that lies near the starting structure, and from the starting structure too where the guess goes far. A few collinear magnetic orders are tried wherever a moment survives, and the relaxation keeps the starting symmetry unless such an order lowers it. All this is at 0 K, for perfectly ordered crystals, without zero-point energy, spin–orbit coupling or a Hubbard U. VASP gives the energies, forces and stresses, and our own optimiser moves the atoms and the cell, with the stress corrected for the finite cutoff."}, "values": {"volume_Å3_per_atom": 12.38, "density_g_per_cm3": 2.82, "formation_energy_eV_per_atom": -3.362, "band_gap_eV": 6.69, "least_direct_gap_eV": 6.72, "magnetic_order": "none"}, "structure": {"cell": {"a": 7.161, "c": 10.622}, "sites": [["Na", "2a", 0, 0, 0], ["Na", "8g", 0.2264, 0.7264, 0.25], ["Al", "2b", 0, 0, 0.5], ["Al", "4c", 0, 0.5, 0], ["F", "4e", 0, 0, 0.3289], ["F", "8h", 0.2522, 0.5609, 0], ["F", "16i", 0.0331, 0.3199, 0.1199]], "relaxed_in": "BEEF-vdW", "starting_structure": "a measured one from the Crystallography Open Database", "before_relaxation": {"space_group": "P4/mnc", "cell": {"a": 7.014, "c": 10.402}, "sites": [["Na", "2a", 0, 0, 0], ["Na", "8g", 0.2232, 0.7232, 0.25], ["Al", "2b", 0, 0, 0.5], ["Al", "4c", 0, 0.5, 0], ["F", "4e", 0, 0, 0.3289], ["F", "8h", 0.2523, 0.5642, 0], ["F", "16i", 0.0364, 0.3206, 0.1198]]}}, "measured": ["Measured at an unlisted temperature: a = 7.014 Å and c = 10.402 Å (Jacoboni et al., Journal of Solid State Chemistry, 1981; COD 9012139). The relaxed volume is 6.4% larger. In the measured cell, the relaxed fractional coordinates put every atom within 0.04 Å of its measured place."], "notes_on_the_results": {"notes": ["Relaxed Na₅Al₃F₁₄: space group P4/mnc, 44 atoms in the primitive cell, 12.38 Å³ per atom, 2.82 g/cm³", "Neighbours: Na1 has 8 F at 2.63 Å [distorted NaF₈ cube]. Na2 has 8 F (4 at 2.31 to 2.34 and 4 at 2.68 to 2.91 Å). Al1 and Al2 have 6 F at 1.82 to 1.86 Å [AlF₆ octahedron]. F1 has 1 Al at 1.82 Å and 4 Na at 2.68 Å. F2 has 2 Al at 1.83 and 1.86 Å (153° apart) and 2 Na at 2.91 Å. F3 has 1 Al at 1.83 Å and 3 Na (1 at 2.31, 1 at 2.34 and 1 at 2.63 Å). The shortest Na–Al distance is 3.51 Å, Al–Al 3.58 Å and Na–Na 3.60 Å.", "Formation energy: −3.362 eV per atom, from bcc Na (space group Im-3m), fcc Al (space group Fm-3m) and F₂ molecules.", "Magnetism: no moments survive from a start with parallel spins.", "Band gap (BEEF-vdW): 6.69 eV, indirect, from M to Γ. The least direct gap is 6.72 eV, at Γ."]}, "run_times": {"this_calculation": ["The learned potential PET-MAD, first guess at the structure, which DFT may not use (44 atoms): 10 s on 4 vCPUs (Intel Xeon).", "VASP, BEEF-vdW single point, 2 runs (44 atoms): 1.9 min (36 k-points) and 2.0 min (8 k-points, spin-polarised, light settings) on 32 vCPUs.", "The learned potential PET-OMat, finite-difference Hessian to precondition DFT's relaxation (44 atoms): 9 s on 4 vCPUs (Intel Xeon).", "VASP, BEEF-vdW relaxation (44 atoms, 8 k-points, 5 steps): 5.3 min on 32 vCPUs (AMD EPYC).", "VASP, BEEF-vdW single point with band energies (44 atoms, 36 k-points, bands at 36 k-points): 22 min on 32 vCPUs (AMD EPYC).", "Together these used 17 vCPU-hours."]}}